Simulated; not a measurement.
{"formula": "HfTiNb2C4", "space_group": "P2/m", "property": "Bader charges", "method": {"name": "r²SCAN, with Bader's analysis of the density", "program": "our DFT code", "known_error": "In our tests on over 100 crystals, our DFT code's and VASP's mean charges of an element differed by 0.01 e in the median, and by about 0.3 e at most, in perchlorates, where our DFT code's match a calculation with all the electrons."}, "notes": ["Sites are numbered by element in the order of the structure's list, and are given only where an element's atoms differ by 0.05 e or more.", "A Bader charge is not an oxidation state: in a salt it's usually smaller, and in an alloy it also counts how the atoms share the space.", "Our own script averages the atoms' charges, and gives any maximum of the density on a bond between two like atoms of a non-metal or metalloid to those atoms.", "Electrons between the atoms, as in an electride, count as an atom's unless the density has a maximum there.", "The values leave out spin–orbit coupling."], "values": {"mean_charges_e": {"Hf": 2.03, "Ti": 1.78, "Nb": 1.88, "C": -1.89}, "charges_of_unlike_sites_e": {"Nb1": 1.85, "Nb2": 1.91}, "mean_basin_volumes_Å3": {"Hf": 10.6, "Ti": 8.2, "Nb": 10.8, "C": 12.4}}, "structure": {"cell": {"a": 5.485, "b": 3.173, "c": 5.499, "beta": 109.35}, "sites": [["Hf", "1a", 0, 0, 0], ["Ti", "1e", 0.5, 0.5, 0], ["Nb", "1f", 0, 0.5, 0.5], ["Nb", "1g", 0.5, 0, 0.5], ["C", "2m", 0.2554, 0, 0.7504], ["C", "2n", 0.2563, 0.5, 0.2533]], "relaxed_in": "r²SCAN", "starting_structure": "a calculated one from the Alexandria database"}, "ground_state": {"method": "r²SCAN", "program": "our DFT code", "energy_above_hull_meV_per_atom": 20, "magnetic_order": "none"}, "run_times": {"this_property": ["Our DFT code, r²SCAN single point with Bader charges (8 atoms, 960 k-points): 10 s on 16 vCPUs (AMD EPYC)."]}}